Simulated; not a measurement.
{"material": "monolayer WS₂ on Sn(100)", "family": "contacts to monolayer semiconductors", "design": {"channel": "WS2", "contact": "Sn", "face": null}, "system": "monolayer WS₂ on Sn(100)", "channel": "WS₂", "contact": "Sn", "contact_structure": "white tin", "contact_face": "(100)", "method": "One unstrained sheet on a slab of the contact, relaxed in r²SCAN+rVV10 by our DFT code, with 0.1 eV of Gaussian smearing, from a structure that the learned potential PET-MAD had chosen and relaxed. The free sheet's HSE06 band edges, with spin–orbit shifts from r²SCAN in VASP, are placed by the electrostatic potential at the sheet's innermost atoms. The values are the cells' weighted mean.", "check_against_measurements": {"summary": "Against published spectra of 18 monolayers on clean conductors (such as those of Bruix et al.), hole barriers were 0.20 eV off (root mean square, and 0.64 at worst), and the change from one channel to another 0.13 eV off, while three monolayer transistors' electron barriers (Xing et al. and Liu et al.) were 0.16 to 0.63 eV under the calculated ones. The change from one contact to another is much less sure: in those spectra it was 0.23 eV off, no better than predicting no change (0.20), and in devices, mostly of thicker flakes that were calculated as one sheet, it was 0.34 eV off against 0.42, a gain that rests on one laboratory's series, with only 5 of 14 large calculated changes measured at half their size or more. One more measured contact gave no result, as its relaxation didn't settle. A later comparison, with one spectrum each of MoSSe, WSSe, PtTe₂, phosphorene, arsenene and PbI₂ (such as that of Sakano et al.), was worse: their hole barriers were 0.38 eV off (0.73 for phosphorene), and a change of channel 0.41 eV, against 0.73 for predicting none. Beyond those, only the dichalcogenides of Mo and W, PtSe₂, InSe and GaSe were compared. The other properties, the metallic compounds and most of the other contacts weren't.", "properties": {"electron barrier": {"bar": "missed, with an error of 0.23 eV in a change of contact in spectra, against 0.20 for predicting no change, though it met the bar in devices and, over all the spectra, for a change of channel", "least_change_taken_as_resolved": "0.45 eV"}, "hole barrier": {"bar": "missed, with an error of 0.23 eV in a change of contact in spectra, against 0.20 for predicting no change, though it met the bar in devices and, over all the spectra, for a change of channel", "least_change_taken_as_resolved": "0.45 eV"}}, "failed": {"a barrier's change between two contacts, against spectra": "an error in a change of 0.23 eV, against a bar of 0.40 and 0.20 for predicting no change, though it beat that against devices"}}, "limits": "This is an ideal, clean and static contact to an undoped sheet, unlike a metal that is evaporated straight onto one. The free sheet's edges are moved rigidly, which leaves out the contact's screening of the gap and the mixing of their states. Barriers read from transistors can be far lower. Only Fe, Co and Ni have spin, and no charge density wave is looked for. The sheet can shift one thin slab's work function by up to about 0.3 eV.", "definitions": "The electron barrier is the sheet's conduction edge less the Fermi level, and the hole barrier the Fermi level less its valence edge. The spacing is between the two facing planes of atoms. The work of separation parts the two without letting either relax.", "free_sheet": {"lattice_A": [3.17, 3.17], "ionisation_energy_eV": 5.89, "electron_affinity_eV": 3.823}, "values": {"electron_barrier_eV": 0.624, "hole_barrier_eV": 1.443, "work_function_of_slab_underside_eV": 4.24, "vacuum_level_change_on_adding_sheet_eV": 0.225, "rigid_work_of_separation_J_per_m2": 0.374, "spacing_between_outer_planes_A": 3.389}, "cells": [{"contact_thickness": "4 planes", "contact_strains": [0.0419, -0.0236], "area_A2": 113.1, "weight": 0.5, "values": {"electron_barrier_eV": 0.617, "hole_barrier_eV": 1.449, "work_function_of_slab_underside_eV": 4.21, "vacuum_level_change_on_adding_sheet_eV": 0.25, "rigid_work_of_separation_J_per_m2": 0.386, "spacing_between_outer_planes_A": 3.369}, "largest_force_eV_per_A": 0.005, "structure_from_learned_potential": {"cell_A": [[-3.17, 10.98, 0.0], [-7.924, -8.235, 0.0], [0.0, 0.0, 29.074]], "symbols": ["W", "S", "S", "W", "S", "S", "W", "S", "S", "W", "S", "S", "W", "S", "S", "W", "S", "S", "W", "S", "S", "W", "S", "S", "W", "S", "S", "W", "S", "S", "W", "S", "S", "W", "S", "S", "W", "S", "S", "Sn", "Sn", "Sn", "Sn", "Sn", "Sn", "Sn", "Sn", "Sn", "Sn", "Sn", "Sn", "Sn", "Sn", "Sn", "Sn", "Sn", "Sn", "Sn", "Sn", "Sn", "Sn", "Sn", "Sn", "Sn", "Sn", "Sn", "Sn", "Sn", "Sn", "Sn", "Sn", "Sn", "Sn", "Sn", "Sn", "Sn", "Sn", "Sn", "Sn", "Sn", "Sn", "Sn", "Sn", "Sn", "Sn", "Sn", "Sn"], "positions_A": [[-15.972, -4.575, 20.51], [-15.971, -2.743, 22.071], [-15.972, -2.748, 18.946], [-17.556, -1.831, 20.504], [-17.559, 0.001, 22.069], [-17.551, -0.0, 18.946], [-19.141, 0.915, 20.5], [-19.141, 2.744, 22.068], [-19.142, 2.748, 18.943], [-14.388, -1.829, 20.502], [-14.385, -0.001, 22.07], [-14.389, 0.002, 18.943], [-15.971, 0.915, 20.508], [-15.97, 2.748, 22.069], [-15.972, 2.743, 18.945], [-17.556, 3.66, 20.504], [-17.552, 5.492, 22.068], [-17.561, 5.488, 18.943], [-12.802, 0.915, 20.503], [-12.802, 2.745, 22.069], [-12.797, 2.742, 18.939], [-14.386, 3.657, 20.5], [-14.386, 5.492, 22.059], [-14.387, 5.483, 18.933], [-15.971, 6.405, 20.495], [-15.969, 8.234, 22.06], [-15.974, 8.237, 18.935], [-9.632, 0.914, 20.506], [-9.633, 2.744, 22.074], [-9.63, 2.743, 18.949], [-11.217, 3.657, 20.507], [-11.22, 5.491, 22.066], [-11.208, 5.484, 18.94], [-12.801, 6.401, 20.493], [-12.804, 8.233, 22.058], [-12.798, 8.234, 18.935], [-14.386, 9.15, 20.493], [-14.388, 10.976, 22.066], [-14.386, 10.985, 18.939], [-0.073, 0.065, 15.679], [-4.051, -4.038, 15.67], [-2.445, 2.356, 15.67], [-6.406, -1.761, 15.669], [-4.849, 4.67, 15.682], [-8.766, 0.53, 15.695], [-8.42, 4.135, 15.67], [-4.457, 8.251, 15.686], [-7.61, -4.567, 15.688], [-3.646, -0.449, 15.7], [-2.081, 5.959, 15.698], [-6.009, 1.852, 15.7], [-7.13, -5.033, 12.77], [-3.168, -0.916, 12.77], [-9.507, -2.746, 12.77], [-5.546, 1.372, 12.77], [-3.961, 7.776, 12.77], [-7.923, 3.659, 12.77], [-4.555, -3.547, 12.77], [-0.594, 0.571, 12.77], [-6.932, -1.259, 12.77], [-2.971, 2.858, 12.77], [-9.31, 1.028, 12.77], [-5.348, 5.145, 12.77], [-6.337, -1.832, 9.876], [-2.375, 2.286, 9.876], [-8.714, 0.456, 9.876], [-4.752, 4.573, 9.876], [-11.091, 2.743, 9.876], [-7.129, 6.86, 9.876], [-3.762, -0.345, 9.876], [-7.724, -4.463, 9.876], [-6.139, 1.942, 9.876], [-2.177, 6.06, 9.876], [-8.516, 4.23, 9.876], [-4.554, 8.347, 9.876], [-5.543, 1.37, 7.0], [-9.505, -2.748, 7.0], [-7.92, 3.657, 7.0], [-3.958, 7.774, 7.0], [-7.128, -5.035, 7.0], [-3.166, -0.918, 7.0], [-2.968, 2.856, 7.0], [-6.93, -1.261, 7.0], [-5.345, 5.144, 7.0], [-9.307, 1.026, 7.0], [-4.553, -3.549, 7.0], [-0.591, 0.569, 7.0]]}, "structure_after_dft": {"cell_A": [[-3.17, 10.98, 0.0], [-7.924, -8.235, 0.0], [0.0, 0.0, 29.074]], "symbols": ["W", "S", "S", "W", "S", "S", "W", "S", "S", "W", "S", "S", "W", "S", "S", "W", "S", "S", "W", "S", "S", "W", "S", "S", "W", "S", "S", "W", "S", "S", "W", "S", "S", "W", "S", "S", "W", "S", "S", "Sn", "Sn", "Sn", "Sn", "Sn", "Sn", "Sn", "Sn", "Sn", "Sn", "Sn", "Sn", "Sn", "Sn", "Sn", "Sn", "Sn", "Sn", "Sn", "Sn", "Sn", "Sn", "Sn", "Sn", "Sn", "Sn", "Sn", "Sn", "Sn", "Sn", "Sn", "Sn", "Sn", "Sn", "Sn", "Sn", "Sn", "Sn", "Sn", "Sn", "Sn", "Sn", "Sn", "Sn", "Sn", "Sn", "Sn", "Sn"], "positions_A": [[-15.973, -4.575, 20.585], [-15.971, -2.744, 22.146], [-15.973, -2.747, 19.016], [-17.557, -1.833, 20.582], [-17.555, -0.001, 22.143], [-17.555, -0.003, 19.015], [-19.138, 0.913, 20.58], [-19.139, 2.743, 22.145], [-19.139, 2.744, 19.016], [-14.388, -1.828, 20.58], [-14.386, 0.001, 22.142], [-14.387, 0.0, 19.011], [-15.971, 0.915, 20.578], [-15.97, 2.744, 22.142], [-15.973, 2.746, 19.012], [-17.556, 3.661, 20.582], [-17.555, 5.49, 22.146], [-17.56, 5.492, 19.017], [-12.801, 0.914, 20.577], [-12.803, 2.742, 22.142], [-12.801, 2.744, 19.01], [-14.387, 3.658, 20.577], [-14.388, 5.488, 22.142], [-14.39, 5.489, 19.015], [-15.973, 6.406, 20.581], [-15.971, 8.236, 22.143], [-15.973, 8.237, 19.017], [-9.63, 0.914, 20.583], [-9.633, 2.743, 22.147], [-9.63, 2.743, 19.016], [-11.217, 3.656, 20.582], [-11.219, 5.487, 22.144], [-11.216, 5.484, 19.016], [-12.802, 6.401, 20.58], [-12.801, 8.232, 22.142], [-12.799, 8.232, 19.017], [-14.385, 9.15, 20.579], [-14.387, 10.978, 22.143], [-14.382, 10.98, 19.014], [-0.144, 0.146, 15.646], [-4.132, -3.985, 15.645], [-2.486, 2.421, 15.638], [-6.5, -1.652, 15.648], [-4.919, 4.699, 15.641], [-8.866, 0.626, 15.653], [-8.356, 4.062, 15.642], [-4.42, 8.199, 15.644], [-7.534, -4.589, 15.645], [-3.602, -0.508, 15.663], [-2.041, 5.931, 15.637], [-5.965, 1.77, 15.651], [-7.13, -5.033, 12.736], [-3.168, -0.916, 12.736], [-9.507, -2.746, 12.736], [-5.546, 1.372, 12.736], [-3.961, 7.776, 12.736], [-7.923, 3.659, 12.736], [-4.555, -3.547, 12.736], [-0.594, 0.571, 12.736], [-6.932, -1.259, 12.736], [-2.971, 2.858, 12.736], [-9.31, 1.028, 12.736], [-5.348, 5.145, 12.736], [-6.337, -1.832, 9.78], [-2.375, 2.286, 9.78], [-8.714, 0.456, 9.78], [-4.752, 4.573, 9.78], [-11.091, 2.743, 9.78], [-7.129, 6.86, 9.78], [-3.762, -0.345, 9.78], [-7.724, -4.463, 9.78], [-6.139, 1.942, 9.78], [-2.177, 6.06, 9.78], [-8.516, 4.23, 9.78], [-4.554, 8.347, 9.78], [-5.543, 1.37, 6.916], [-9.505, -2.748, 6.916], [-7.92, 3.657, 6.916], [-3.958, 7.774, 6.916], [-7.128, -5.035, 6.916], [-3.166, -0.918, 6.916], [-2.968, 2.856, 6.915], [-6.93, -1.261, 6.915], [-5.345, 5.144, 6.915], [-9.307, 1.026, 6.915], [-4.553, -3.549, 6.915], [-0.591, 0.569, 6.915]]}}, {"contact_thickness": "5 planes", "contact_strains": [0.0419, -0.0236], "area_A2": 113.1, "weight": 0.5, "values": {"electron_barrier_eV": 0.63, "hole_barrier_eV": 1.436, "work_function_of_slab_underside_eV": 4.27, "vacuum_level_change_on_adding_sheet_eV": 0.201, "rigid_work_of_separation_J_per_m2": 0.362, "spacing_between_outer_planes_A": 3.409}, "largest_force_eV_per_A": 0.008, "structure_from_learned_potential": {"cell_A": [[-3.17, 10.98, 0.0], [-7.924, -8.235, 0.0], [0.0, 0.0, 31.993]], "symbols": ["W", "S", "S", "W", "S", "S", "W", "S", "S", "W", "S", "S", "W", "S", "S", "W", "S", "S", "W", "S", "S", "W", "S", "S", "W", "S", "S", "W", "S", "S", "W", "S", "S", "W", "S", "S", "W", "S", "S", "Sn", "Sn", "Sn", "Sn", "Sn", "Sn", "Sn", "Sn", "Sn", "Sn", "Sn", "Sn", "Sn", "Sn", "Sn", "Sn", "Sn", "Sn", "Sn", "Sn", "Sn", "Sn", "Sn", "Sn", "Sn", "Sn", "Sn", "Sn", "Sn", "Sn", "Sn", "Sn", "Sn", "Sn", "Sn", "Sn", "Sn", "Sn", "Sn", "Sn", "Sn", "Sn", "Sn", "Sn", "Sn", "Sn", "Sn", "Sn", "Sn", "Sn", "Sn", "Sn", "Sn", "Sn", "Sn", "Sn", "Sn", "Sn", "Sn", "Sn"], "positions_A": [[-15.974, -4.565, 23.429], [-15.974, -2.733, 24.99], [-15.975, -2.738, 21.865], [-17.559, -1.821, 23.424], [-17.561, 0.011, 24.988], [-17.554, 0.01, 21.865], [-19.143, 0.925, 23.42], [-19.143, 2.755, 24.988], [-19.144, 2.758, 21.863], [-14.39, -1.818, 23.422], [-14.388, 0.009, 24.989], [-14.391, 0.013, 21.863], [-15.974, 0.926, 23.427], [-15.973, 2.758, 24.989], [-15.974, 2.753, 21.864], [-17.559, 3.671, 23.424], [-17.555, 5.502, 24.988], [-17.563, 5.499, 21.863], [-12.804, 0.925, 23.423], [-12.805, 2.755, 24.989], [-12.8, 2.752, 21.86], [-14.388, 3.668, 23.421], [-14.389, 5.502, 24.98], [-14.389, 5.493, 21.854], [-15.974, 6.416, 23.415], [-15.972, 8.245, 24.98], [-15.976, 8.248, 21.855], [-9.635, 0.925, 23.426], [-9.635, 2.755, 24.993], [-9.632, 2.753, 21.869], [-11.219, 3.668, 23.426], [-11.222, 5.501, 24.986], [-11.212, 5.494, 21.86], [-12.804, 6.412, 23.413], [-12.807, 8.243, 24.979], [-12.801, 8.244, 21.856], [-14.389, 9.161, 23.414], [-14.39, 10.986, 24.986], [-14.388, 10.995, 21.859], [-0.086, 0.075, 18.6], [-4.062, -4.026, 18.593], [-2.457, 2.366, 18.591], [-6.419, -1.749, 18.591], [-4.861, 4.68, 18.604], [-8.779, 0.546, 18.616], [-8.425, 4.14, 18.589], [-4.463, 8.255, 18.603], [-7.616, -4.562, 18.606], [-3.65, -0.446, 18.613], [-2.086, 5.968, 18.612], [-6.013, 1.854, 18.617], [-7.13, -5.033, 15.688], [-3.168, -0.916, 15.688], [-9.507, -2.746, 15.688], [-5.546, 1.372, 15.688], [-3.961, 7.776, 15.688], [-7.923, 3.659, 15.688], [-4.555, -3.547, 15.687], [-0.594, 0.571, 15.687], [-6.932, -1.259, 15.687], [-2.971, 2.858, 15.687], [-9.31, 1.028, 15.687], [-5.348, 5.145, 15.687], [-6.337, -1.832, 12.79], [-2.375, 2.286, 12.79], [-8.714, 0.456, 12.79], [-4.752, 4.573, 12.79], [-11.091, 2.743, 12.79], [-7.129, 6.86, 12.79], [-3.762, -0.345, 12.789], [-7.724, -4.463, 12.789], [-6.139, 1.942, 12.789], [-2.177, 6.06, 12.789], [-8.516, 4.23, 12.789], [-4.554, 8.347, 12.789], [-5.543, 1.37, 9.874], [-9.505, -2.748, 9.874], [-7.92, 3.657, 9.874], [-3.958, 7.774, 9.874], [-7.128, -5.035, 9.874], [-3.166, -0.918, 9.874], [-2.968, 2.856, 9.873], [-6.93, -1.261, 9.873], [-5.345, 5.144, 9.873], [-9.307, 1.026, 9.873], [-4.553, -3.549, 9.873], [-0.591, 0.569, 9.873], [-4.75, 4.571, 7.0], [-8.711, 0.454, 7.0], [-7.127, 6.859, 7.0], [-11.089, 2.741, 7.0], [-6.334, -1.834, 7.0], [-2.372, 2.284, 7.0], [-2.175, 6.058, 7.0], [-6.136, 1.94, 7.0], [-4.552, 8.345, 7.0], [-8.514, 4.228, 7.0], [-3.759, -0.347, 7.0], [-7.721, -4.464, 7.0]]}, "structure_after_dft": {"cell_A": [[-3.17, 10.98, 0.0], [-7.924, -8.235, 0.0], [0.0, 0.0, 31.993]], "symbols": ["W", "S", "S", "W", "S", "S", "W", "S", "S", "W", "S", "S", "W", "S", "S", "W", "S", "S", "W", "S", "S", "W", "S", "S", "W", "S", "S", "W", "S", "S", "W", "S", "S", "W", "S", "S", "W", "S", "S", "Sn", "Sn", "Sn", "Sn", "Sn", "Sn", "Sn", "Sn", "Sn", "Sn", "Sn", "Sn", "Sn", "Sn", "Sn", "Sn", "Sn", "Sn", "Sn", "Sn", "Sn", "Sn", "Sn", "Sn", "Sn", "Sn", "Sn", "Sn", "Sn", "Sn", "Sn", "Sn", "Sn", "Sn", "Sn", "Sn", "Sn", "Sn", "Sn", "Sn", "Sn", "Sn", "Sn", "Sn", "Sn", "Sn", "Sn", "Sn", "Sn", "Sn", "Sn", "Sn", "Sn", "Sn", "Sn", "Sn", "Sn", "Sn", "Sn", "Sn"], "positions_A": [[-15.972, -4.565, 23.54], [-15.971, -2.734, 25.1], [-15.972, -2.738, 21.97], [-17.556, -1.823, 23.536], [-17.555, 0.008, 25.098], [-17.554, 0.007, 21.97], [-19.138, 0.923, 23.534], [-19.138, 2.752, 25.099], [-19.139, 2.755, 21.971], [-14.387, -1.82, 23.536], [-14.386, 0.01, 25.098], [-14.386, 0.009, 21.968], [-15.97, 0.924, 23.534], [-15.97, 2.754, 25.097], [-15.972, 2.754, 21.968], [-17.555, 3.67, 23.536], [-17.555, 5.499, 25.1], [-17.559, 5.502, 21.971], [-12.8, 0.924, 23.534], [-12.803, 2.753, 25.098], [-12.8, 2.752, 21.967], [-14.386, 3.668, 23.533], [-14.386, 5.498, 25.096], [-14.389, 5.499, 21.968], [-15.972, 6.415, 23.536], [-15.97, 8.245, 25.098], [-15.971, 8.246, 21.972], [-9.63, 0.924, 23.539], [-9.632, 2.753, 25.102], [-9.63, 2.752, 21.97], [-11.216, 3.666, 23.536], [-11.218, 5.498, 25.098], [-11.216, 5.494, 21.97], [-12.802, 6.412, 23.533], [-12.8, 8.242, 25.097], [-12.8, 8.243, 21.97], [-14.384, 9.16, 23.535], [-14.386, 10.988, 25.099], [-14.382, 10.99, 21.971], [-0.217, 0.137, 18.558], [-4.037, -4.01, 18.563], [-2.371, 2.393, 18.549], [-6.577, -1.664, 18.559], [-5.02, 4.702, 18.56], [-8.766, 0.597, 18.572], [-8.464, 4.065, 18.561], [-4.365, 8.241, 18.557], [-7.444, -4.57, 18.561], [-3.71, -0.496, 18.575], [-2.174, 5.941, 18.548], [-5.891, 1.801, 18.566], [-7.13, -5.033, 15.635], [-3.168, -0.916, 15.635], [-9.507, -2.746, 15.635], [-5.546, 1.372, 15.635], [-3.961, 7.776, 15.635], [-7.923, 3.659, 15.635], [-4.555, -3.547, 15.634], [-0.594, 0.571, 15.634], [-6.932, -1.259, 15.634], [-2.971, 2.858, 15.634], [-9.31, 1.028, 15.634], [-5.348, 5.145, 15.634], [-6.337, -1.832, 12.704], [-2.375, 2.286, 12.704], [-8.714, 0.456, 12.704], [-4.752, 4.573, 12.704], [-11.091, 2.743, 12.704], [-7.129, 6.86, 12.704], [-3.762, -0.345, 12.704], [-7.724, -4.463, 12.704], [-6.139, 1.942, 12.704], [-2.177, 6.06, 12.704], [-8.516, 4.23, 12.704], [-4.554, 8.347, 12.704], [-5.543, 1.37, 9.784], [-9.505, -2.748, 9.784], [-7.92, 3.657, 9.784], [-3.958, 7.774, 9.784], [-7.128, -5.035, 9.784], [-3.166, -0.918, 9.784], [-2.968, 2.856, 9.784], [-6.93, -1.261, 9.784], [-5.345, 5.144, 9.784], [-9.307, 1.026, 9.784], [-4.553, -3.549, 9.784], [-0.591, 0.569, 9.784], [-4.75, 4.571, 6.903], [-8.711, 0.454, 6.903], [-7.127, 6.859, 6.903], [-11.089, 2.741, 6.903], [-6.334, -1.834, 6.903], [-2.372, 2.284, 6.903], [-2.175, 6.058, 6.902], [-6.136, 1.94, 6.902], [-4.552, 8.345, 6.902], [-8.514, 4.228, 6.902], [-3.759, -0.347, 6.902], [-7.721, -4.464, 6.902]]}}], "run_times": ["starting structure from the learned potential PET-MAD, 2 runs (87 to 99 atoms): 56 to 61 s each on 16 vCPUs (AMD EPYC).", "r²SCAN+rVV10 relaxation in our DFT code (87 atoms): 968 s on 16 vCPUs (Intel Xeon).", "r²SCAN+rVV10 single point in our DFT code, 2 runs (87 to 99 atoms): 168 to 200 s each on 60 vCPUs (AMD EPYC).", "r²SCAN+rVV10 single points on the whole and its two parts in our DFT code (87 atoms): 221 s on 16 vCPUs (AMD EPYC).", "r²SCAN+rVV10 relaxation in our DFT code (99 atoms): 648 s on 60 vCPUs (AMD EPYC).", "r²SCAN+rVV10 single points on the whole and its two parts in our DFT code (99 atoms): 306 s on 60 vCPUs (AMD EPYC)."]}